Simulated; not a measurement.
{"formula": "Ba2NiCuN", "space_group": "P4/mmm", "property": "plasma frequency and Fermi velocity", "method": {"name": "r²SCAN", "program": "The DFT code and BoltzTraP2 26.3.1", "known_error": "In our tests on 28 metals, its plasma frequencies missed the measured ones by 13% in the median and were mostly too high, most of all in the magnets Fe and FeSn, at 1.7 and 2.6 times the measured."}, "notes": ["BoltzTraP2 interpolated the bands from 430 irreducible k-points. The sums over the Fermi surface are at 300 K, without spin–orbit coupling. The plasma frequency is Drude's, unscreened. All electrons are taken to have one mean free path λ, which isn't calculated. Correlations that make electrons heavier are left out."], "values": {"plasma_frequency_eV": 3.37, "rms_fermi_velocity_1e5_m_per_s": 4.72, "resistivity_times_mean_free_path_1e-16_ohm_m2": 21.7, "lowest_plasma_frequency_eV": 2.97, "highest_plasma_frequency_eV": 4.04, "resistivity_times_mean_free_path_along_best_axis_1e-16_ohm_m2": 14.1, "resistivity_times_mean_free_path_along_worst_axis_1e-16_ohm_m2": 29.7}, "structure": {"cell": {"a": 5.708, "c": 3.551}, "sites": [["Ba", "2e", 0, 0.5, 0.5], ["Ni", "1a", 0, 0, 0], ["Cu", "1c", 0.5, 0.5, 0], ["N", "1b", 0, 0, 0.5]], "relaxed_in": "r²SCAN", "starting_structure": "a calculated one from the Alexandria database"}, "ground_state": {"method": "r²SCAN", "program": "dft", "energy_above_hull_meV_per_atom": 72, "magnetic_order": "none"}, "notes_on_the_results": {"notes": ["The plasma frequency is 2.97 eV in the ab plane and 4.04 along c, with a root mean square of 3.37. On their own k-mesh, these sums have 0.45 states per eV and atom at the Fermi level.", "The resistivity times λ is 29.7 × 10⁻¹⁶ Ω m² in the ab plane and 14.1 along c, with a harmonic mean of 21.7."]}, "run_times": {"this_property": ["r²SCAN single point with band energies, 4 runs (5 atoms, 384 k-points): from 15 s (bands at 75 k-points) to 22 s (bands at 320 k-points) on 4 vCPUs, summing to 72 s.", "r²SCAN single point with band energies (5 atoms, 384 k-points, bands at 430 k-points): 10 s on 16 vCPUs (Intel Xeon).", "BoltzTraP2, band interpolation and Boltzmann transport, 3 runs (5 atoms, 4 bands): from 3 s (75 irreducible k-points) to 4 s (430 irreducible k-points) on 4 vCPUs (AMD EPYC), summing to 11 s.", "Together these used 8.2 vCPU-minutes."]}}